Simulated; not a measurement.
{"formula": "Sr2CrWO6", "space_group": "P2_1/c", "property": "relaxed structure and formation energy", "method": {"name": "r²SCAN+U (U = 1 eV on Cr and 3 eV on W)", "program": "dft", "known_error": "On oxides and halides with a U in our tests, it missed measured formation enthalpies by 0.03 eV per atom and volumes by 1% on average. Its competing phases and elements may have used one too. Put on one zero, their energies agreed within 0.13 meV per atom in nine of ten, but about one magnetic run in fifty ended in another state."}, "notes": ["A learned potential took the relaxation's first steps, and DFT finished it. No distortion of lower symmetry was looked for, except any that an order of spins or orbitals brings, so the crystal may be unstable against one.", "The values with spin–orbit coupling rest on a further run, with no atom moved and the spins started along c. All the others leave it out.", "The hull is built from a list of measured and predicted phases of these elements, in the same method. Most of those were relaxed by a learned potential and then loosely by DFT, which in a few left the potential's cell as it was.", "The energies of the metals with a U, and of O₂, F₂ and Cl₂, each have a shift that is fitted to measured formation enthalpies.", "A label such as O1 counts that element's sites, in the structure's order.", "The formation energy is relative to fcc Sr (ferromagnetic in r²SCAN, unlike the real metal; the moments lower that metal by about 8 meV per Sr atom), Cr's fitted energy, W's fitted energy and O₂'s fitted energy.", "The formation energy isn't corrected for spin–orbit coupling.", "The gap in r²SCAN+U may be too narrow, but a U on Mo or W can also open a gap in a crystal that is really a metal.", "The magnetic orders were compared without spin–orbit coupling, which is strong on W, and can change which is lowest.", "r²SCAN+U can choose the wrong magnetic order, or give one to a crystal that really has none."], "caution": "Some of these results are doubtful; see the notes after them.", "structure": {"cell": {"a": 5.555, "b": 5.527, "c": 9.682, "beta": 125.27}, "sites": [["Sr", "4e", 0.2493, 0.0064, 0.7488], ["Cr", "2a", 0, 0, 0], ["W", "2d", 0.5, 0, 0.5], ["O", "4e", 0.2136, -0.0001, 0.2489], ["O", "4e", 0.256, 0.7407, 0.0193], ["O", "4e", 0.2839, 0.2448, 0.017]], "relaxed_in": "r²SCAN+U (U = 1 eV on Cr and 3 eV on W)", "before_relaxation": {"source": "a calculated one from the Alexandria database", "space_group": "P2_1/c", "cell": {"a": 5.649, "b": 5.636, "c": 9.815, "beta": 125.12}, "sites": [["Sr", "4e", 0.253, 0.0128, 0.7499], ["Cr", "2a", 0, 0, 0], ["W", "2d", 0.5, 0, 0.5], ["O", "4e", 0.1918, 0.0107, 0.2495], ["O", "4e", 0.2681, 0.73, 0.0268], ["O", "4e", 0.3, 0.2316, 0.0342]]}}, "values": {"formation_energy_eV_per_atom": -2.792, "energy_above_hull_meV_per_atom": 13, "band_gap_eV": 0.57, "gap_is_direct": false, "least_direct_gap_eV": 0.78, "density_g_per_cm3": 6.94, "volume_Å3_per_atom": 12.13, "magnetic_order": "ferrimagnetic", "kind_of_order_is_decided_in_this_method": true, "net_moment_μB_per_formula_unit": 2.0, "band_gap_with_spin_orbit_eV": 0.58, "dimensions_of_bonding": 3, "is_polar": false, "nearest_neighbours_Å": {"W–O": 1.92, "Cr–O": 1.95, "Sr–O": 2.58}, "neighbours": {"Sr": "12 O at 2.58 to 2.98 Å [SrO₁₂ cuboctahedron]", "Cr": "6 O (2 at 1.95, 2 at 1.98 and 2 at 2.01 Å) [CrO₆ octahedron]", "W": "6 O (2 at 1.92, 2 at 1.98 and 2 at 1.99 Å) [WO₆ octahedron]", "O1": "1 Cr at 1.98 Å, 1 W at 1.99 Å (Cr–O–W 169°) and 4 Sr at 2.58 to 2.97 Å", "O2": "1 Cr at 1.95 Å, 1 W at 1.98 Å (Cr–O–W 170°) and 4 Sr at 2.63 to 2.98 Å", "O3": "1 W at 1.92 Å, 1 Cr at 2.01 Å (W–O–Cr 171°) and 4 Sr at 2.65 to 2.95 Å"}, "shortest_distances_of_other_pairs_Å": {"Sr–Cr": 3.36, "Sr–W": 3.37, "Sr–Sr": 3.91, "Cr–W": 3.92}, "lowest_mixture_of_other_formulas": [{"formula": "Sr3Cr2WO9", "space_group": "P-3m1", "share_of_atoms": 0.75, "formation_energy_eV_per_atom": -2.839, "structure_is_from": "our own calculations"}, {"formula": "Sr7W4O19", "space_group": "C2/m", "share_of_atoms": 0.167, "formation_energy_eV_per_atom": -2.918, "structure_is_from": "the Materials Project"}, {"formula": "SrWO4", "space_group": "I4_1/a", "share_of_atoms": 0.067, "formation_energy_eV_per_atom": -2.828, "structure_is_from": "the Materials Project"}, {"formula": "W", "share_of_atoms": 0.017}], "energy_above_that_mixture_meV_per_atom": 13}, "notes_on_the_results": {"notes": ["Through its 12 O, Sr shares faces with 6 Sr, 4 Cr and 4 W, and corners with 12 Sr. Through its 6 O, Cr shares faces with 8 Sr, and corners with 6 W. Through its 6 O, W shares faces with 8 Sr, and corners with 6 Cr.", "Another structure of this formula, one from the Materials Project in space group C2/m, lies 3 meV per atom above the crystal, which counts as a tie, and has nearly the same volume.", "The lowest calculated mixture of competing phases rests on the fitted energy of W, with which that metal's compounds are usually off by 0.1 eV for each of its atoms, and seldom by over 0.3. Alloys and other metal-rich compounds of W are left out in r²SCAN+U, and one of them might lower the mixture.", "Occupations of the d shells' natural orbitals, out of 1 for each spin, with U = 1 eV on Cr and 3 eV on W: Cr, majority 0.98 × 3, 0.29, 0.27 and minority 0.24, 0.22, 0.14 × 2, 0.10; W, majority 0.94, 0.38, 0.35, 0.34, 0.31 and minority 0.36, 0.35, 0.31, 0.30, 0.26.", "The electrons with a U may settle in several states, and this is the lowest that a search found in this cell.", "The band gap is indirect, from the zone-boundary point k = (0.5, 0, −1) to Γ. Both edges of the gap belong to the minority spin. The least direct gap within one spin lies at a point near k = (0.04, 0, −0.47). Here k is in the reciprocal axes of the conventional cell."]}, "run_times": {"relaxation_and_ground_state": ["The learned potential PET-OMat, first guess at the structure, which DFT may not use (20 atoms): 8 s on 4 vCPUs (Intel Xeon).", "r²SCAN+U single point, 4 runs (20 atoms): from 10 s (24 k-points, spin-polarised, light settings) to 28 s (36 k-points, spin-polarised) on 4 vCPUs (AMD EPYC), summing to 71 s.", "r²SCAN+U single point, 30 runs (spin-polarised): from 11 s (20 atoms, 72 k-points, light settings) to 67 s (40 atoms, 54 k-points, light settings) on 16 vCPUs (AMD EPYC), summing to 14 min.", "r²SCAN+U search for the lowest filling of the orbitals, 2 runs (20 atoms, 12 k-points, spin-polarised, light settings): 17 s to 5.1 min each on 4 vCPUs (AMD EPYC).", "r²SCAN+U relaxation, 5 runs (spin-polarised): from 24 s (20 atoms, 150 k-points, 2 steps) to 2.2 min (40 atoms, 16 k-points, 11 steps) on 16 vCPUs (AMD EPYC), summing to 4.8 min.", "r²SCAN+U single point with band energies, 4 runs (20 atoms, spin-polarised): from 18 s (150 k-points, bands at 25 k-points) to 32 s (150 k-points, bands at 165 k-points) on 16 vCPUs (AMD EPYC), summing to 86 s.", "r²SCAN+U+SOC single point with band energies (20 atoms, 60 k-points, bands at 18 k-points): 2.0 min on 16 vCPUs (AMD EPYC).", "Together these used 6.5 vCPU-hours."]}}